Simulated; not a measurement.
{"formula": "GaN", "space_group": "P6_3mc", "property": "large polarons", "method": {"name": "r²SCAN, by Fröhlich's model and Feynman's solution of it, from the band masses, the Born charges and the vibrations at Γ", "program": "dft", "known_error": "In our tests on six simple semiconductors and halides, the electrons' coupling lay within 20% of the value that follows from measurements in five (listed by Devreese, arXiv:cond-mat/0004497) and was half of it in CuCl (whose measured phonon we took from memory), and holes, edges of d or f bands and compounds of Pb, Bi or Po weren't tested."}, "notes": ["Masses are in electron masses, at the polar phonons' energy from each band edge, and α is the Fröhlich coupling. The model leaves out short-range forces, which can trap a carrier whatever its α.", "The remaining notes are on the crystal's structure and ground state.", "The gap in r²SCAN is typically 20 to 30% too narrow, by our tests."], "structure": {"cell": {"a": 3.183, "c": 5.183}, "sites": [["Ga", "2b", "1/3", "2/3", 0], ["N", "2b", "1/3", "2/3", 0.3769]], "relaxed_in": "r²SCAN", "starting_structure": "a calculated one from the Materials Project"}, "values": {"electron_frohlich_coupling": 0.442, "electron_polaron_binding_meV": 41, "electron_polaron_mass_m_e": 0.2, "hole_frohlich_coupling": 1.16, "hole_polaron_binding_meV": 108, "hole_polaron_mass_m_e": 1.9, "mean_longitudinal_polar_phonon_meV": 91}, "ground_state": {"method": "r²SCAN", "program": "dft", "energy_above_hull_meV_per_atom": 0, "magnetic_order": "none"}, "notes_on_the_results": {"notes": ["ε∞ is 5.42 and ε₀ is 9.90, and 1/ε∞ − 1/ε₀, as a mean over directions, is 0.0833. The longitudinal polar modes that screen most lie at about 91 meV.", "Electrons, at Γ: the conductivity mass is 0.19, and α uses ⟨√m⟩² = 0.19. Summed over the polar modes, α is 0.44, and with a mean phonon of 91 meV the length √(ħ/2mω) is 14.8 Å. The polaron is bound by 40.6 meV, and its mass is 0.20.", "Holes, at Γ: the conductivity mass is 1.5, and α uses ⟨√m⟩² = 1.3, over 3 bands. Summed over the polar modes, α is 1.16, and with a mean phonon of 91 meV the length √(ħ/2mω) is 5.6 Å. That is only a few atomic spacings, so the model's values are rough. The polaron is bound by 108 meV, and its mass is 1.9. By direction and band, the masses run from about 0.15 to 2.1 or more, so one mass stands for them only roughly."]}, "run_times": {"this_property": ["r²SCAN DFPT Γ-point phonons, permittivity and Born charges with their ground state (4 atoms, 486 k-points, 600-point k-mesh for the field's response in a reduced basis): 75 s on 4 vCPUs (Intel Xeon).", "r²SCAN single point with band energies (4 atoms, 245 k-points, bands at 42 k-points): 3 s on 4 vCPUs (Intel Xeon).", "Together these used 5.2 vCPU-minutes."]}}